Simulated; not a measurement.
{"formula": "Mg3In2S6", "space_group": "R3", "property": "Seebeck coefficient against doping and temperature", "of": {"carriers": "holes"}, "method": {"name": "Boltzmann equation at a constant relaxation time, on r²SCAN's bands with spin–orbit coupling and without rVV10", "program": "The DFT code and BoltzTraP2 26.3.1", "known_error": "In our only tests with gaps over 1 eV in r²SCAN, on three oxides and TiCoSb, whose gaps reach 2.2 eV, it fell short of all 14 measured coefficients, typically by a third."}, "notes": ["BoltzTraP2 interpolated the bands from 76 k-points that symmetry leaves distinct, and misses further points near the edges by about 1 meV.", "Each mass is that of one parabolic band with as many holes and the same conductivity or Seebeck coefficient.", "The values without an axis are for grains of all orientations side by side.", "While one sign of carrier conducts, the coefficient depends on how the relaxation time changes with energy, and not on its length. The second set of values has scattering in proportion to the density of states, which in doped crystals missed measurements by more, nearly always falling short, and sometimes had the wrong sign.", "The highest power factor is sought among the dopings of 10¹⁷ to 10²¹ per cm³ that give the coefficient the carriers' own sign, and leave the Fermi level within 0.5 eV of the gap.", "Doping only moves the Fermi level in the static crystal's bands, which is crude at 10²¹ per cm³. Phonon drag and polarons are left out, and whether the crystal can be so doped or so heated isn't calculated.", "The remaining notes are on the crystal's structure and ground state.", "The gap in r²SCAN+rVV10 is typically 20 to 30% too narrow, by our tests."], "values": {"net_doping_per_cm3": [1e+18, 1e+19, 1e+20, 1e+21], "seebeck_coefficient_microvolt_per_K": {"300 K": [618, 420, 229, 78], "600 K": [703, 505, 308, 122], "900 K": [738, 539, 341, 144]}, "seebeck_coefficient_with_scattering_by_density_of_states_microvolt_per_K": {"300 K": [555, 358, 170, 35], "600 K": [650, 452, 257, 87], "900 K": [703, 504, 308, 124]}, "seebeck_coefficient_by_axis_microvolt_per_K": {"a": {"300 K": [642, 444, 252, 92], "600 K": [722, 524, 326, 134], "900 K": [752, 554, 356, 157]}, "c": {"300 K": [611, 414, 223, 73], "600 K": [697, 498, 302, 117], "900 K": [732, 534, 336, 139]}}, "conductivity_over_relaxation_time_1e18_per_ohm_m_s": {"300 K": [0.016, 0.15, 1.5, 11], "600 K": [0.012, 0.12, 1.1, 9.2], "900 K": [0.009, 0.09, 0.89, 7.6]}, "conductivity_over_relaxation_time_by_axis_1e18_per_ohm_m_s": {"a": {"300 K": [0.0047, 0.047, 0.47, 4.5], "600 K": [0.0042, 0.042, 0.42, 3.8], "900 K": [0.0036, 0.036, 0.35, 3.2]}, "c": {"300 K": [0.037, 0.37, 3.5, 25], "600 K": [0.026, 0.26, 2.5, 20], "900 K": [0.02, 0.2, 2.0, 16]}}, "fermi_level_below_the_valence_band_top_eV": {"300 K": [-0.12, -0.06, 0.0, 0.11], "600 K": [-0.31, -0.19, -0.07, 0.08], "900 K": [-0.52, -0.34, -0.16, 0.05]}, "conductivity_mass_in_electron_masses": {"300 K": [1.8, 1.8, 1.9, 2.5], "600 K": [2.4, 2.4, 2.5, 3.1], "900 K": [3.1, 3.1, 3.2, 3.7]}, "seebeck_mass_in_electron_masses": {"300 K": [2.6, 2.6, 2.6, 2.7], "600 K": [2.5, 2.5, 2.5, 2.3], "900 K": [2.2, 2.2, 2.2, 1.9]}, "highest_power_factor_over_relaxation_time_1e10_W_per_m_K2_s": {"300 K": 9.0, "600 K": 16, "900 K": 17}, "doping_at_that_power_factor_per_cm3": {"300 K": 3e+20, "600 K": 5e+20, "900 K": 6e+20}, "seebeck_coefficient_at_that_power_factor_microvolt_per_K": {"300 K": 150, "600 K": 179, "900 K": 190}, "gap_of_these_bands_eV": 2.1}, "structure": {"cell": {"a": 6.942, "c": 19.256}, "sites": [["Mg", "9b", 0.0017, 0.321, 0], ["In", "3a", 0, 0, 0.1631], ["In", "3a", 0, 0, 0.5002], ["S", "3a", 0, 0, 0.294], ["S", "3a", 0, 0, 0.6294], ["S", "3a", 0, 0, 0.9594], ["S", "9b", 0.0149, 0.3456, 0.4613]], "relaxed_in": "r²SCAN+rVV10", "starting_structure": "a calculated one, made by putting other elements into a structure from the Materials Project or the Crystallography Open Database and relaxing it with the learned potential PET-OMat"}, "ground_state": {"method": "r²SCAN+rVV10", "program": "dft", "energy_above_hull_meV_per_atom": 78, "magnetic_order": "none"}, "notes_on_the_results": {"notes": ["The bands have a gap of 2.10 eV, against a gap of 2.10 eV without spin–orbit coupling.", "Within 0.3 eV of their top, the valence bands have maxima at Γ (one valley)."]}, "run_times": {"this_property": ["r²SCAN single point, 2 runs (11 atoms): 7 s (50 k-points) and 15 s (162 k-points) on 4 vCPUs.", "r²SCAN single point with band energies, 2 runs (11 atoms, 50 k-points): 7 s (bands at 3 k-points) and 25 s (bands at 40 k-points) on 4 vCPUs (AMD EPYC).", "r²SCAN+SOC single point with band energies, 3 runs (11 atoms, 50 k-points): from 11 s (bands at 9 k-points) to 25 s (bands at 69 k-points) on 16 vCPUs (Intel Xeon), summing to 59 s.", "BoltzTraP2, band interpolation and Boltzmann transport (11 atoms, 14 bands, 76 irreducible k-points): 8 s on 4 vCPUs (AMD EPYC).", "BoltzTraP2, band interpolation and search for valleys (11 atoms, 14 bands, 76 irreducible k-points): 3 s on 4 vCPUs (AMD EPYC).", "Together these used 20 vCPU-minutes."]}}